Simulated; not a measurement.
{"material": "amorphous SiO₂/largely crystalline HfO₂ with an oxide layer of 75% Ta and 25% Lu", "family": "dipole layers between amorphous silica and largely crystalline hafnia", "design": {"dopant": "Lu", "codopant": "Ta", "share": 75}, "added_cations_1e14_per_cm2": {"Lu": 1.81, "Ta": 5.44}, "method": "Learned potentials made this structure. NEP89 quenched the two films, and PET-MAD relaxed them, and then, with every mass set to 25 u, melted the middle of the stack at 5000 K, held it at 3200 K for 4.5 ps, cooled it to 1400 K in 9 ps and then to 100 K, and relaxed it. r²SCAN at 500 eV (PAW, Γ point, dipole correction) then relaxed it for up to 12 steps, towards 0.12 eV/Å. Atoms tagged 0 stayed where the potentials put them, and those tagged 2 moved as one body. The undoped stacks' and crystalline oxides' values were calculated beforehand in the DFT code, with the same PAW files. A threshold shift is the vacuum step of a blank, which is the same stack with a layer of HfO₂, less this stack's.", "check_against_measurements": "This method missed its check: for six elements, differences between mean shifts were 0.32 V off, where 0.25 was allowed and predicting no change gives 0.44. That supports a large change's direction, and not its size. The other quantities are unchecked. No measured shift was compared for Lu.", "limits": "There is no silicon channel, gate metal or fixed charge, and the layer was put at the interface by hand. The potentials have no explicit long-range electrostatics. PET-MAD's energies favour large dipoles more than r²SCAN's do, so it probably exaggerates differences between layers. The slab's free faces can set its gap. The melt's height is fixed by an assumed volume for each oxide, which the added thickness mostly repeats.", "note": "This is one small glass. Its step scatters from glass to glass by 0.6 to 1.2 V, depending on the layer, so only the mean of many is a prediction. A state's shares are as the DFT code divides it among the atoms, and another division would give other shares.", "zero_of_the_shifts": "The blank only adds HfO₂ to HfO₂, which should shift nothing, yet its vacuum step lies 0.26 ± 0.05 V from that of the stack with no layer, for an unknown cause. So the zero of these shifts is unsure by about that much, and those from the blank were mostly more negative than the measured ones.", "threshold_shift_of_all_cells_V": {"mean": 0.035, "standard_error": 0.078, "cells": 127, "mean_from_the_stack_with_no_layer": 0.296}, "r2SCAN": {"vacuum_step_hafnia_less_silica_eV": -1.655, "slab_gap_eV": 3.705, "highest_filled_state_shares": {"Si": 0.0, "O": 0.93, "Hf": 0.01, "Ta": 0.02, "Lu": 0.04}, "lowest_empty_state_shares": {"Si": 0.0, "O": 0.35, "Hf": 0.12, "Ta": 0.53, "Lu": 0.0}, "threshold_shift_V": 0.414, "largest_force_left_eV_per_angstrom": 0.093, "dopants": {"Lu": {"effective_coordination_number": 4.55, "oxygen_bond_angstrom": 2.172, "share_of_its_oxygens_on_Si": 0.2, "share_of_its_oxygens_on_Hf": 0.1}, "Ta": {"effective_coordination_number": 4.85, "oxygen_bond_angstrom": 1.937, "share_of_its_oxygens_on_Si": 0.27, "share_of_its_oxygens_on_Hf": 0.53}}, "Si_O_Si_bridges": 43, "oxygens_on_one_Si": 10, "O_O_bonds": 0}, "structure_from_the_learned_potentials": {"cell_angstrom": [10.5, 10.5, 29.0], "elements": "Si Si O O O O Si Si O Si Si Si O O Si O O O O O Si Si Si O Si Si O O Si Si O Si O O O O O Si Si O O O O O O O O O O O Si O Si O O O Si O O O Si O O O O O O O O Si Si O O O O O Hf Hf Hf O O O Hf O O O O O Hf O Hf O Hf O O O O Hf O O Hf O Hf Hf Hf O O Hf Hf O Hf O O O O O Hf O O O O O Hf Hf Hf O Hf O Hf O O O O O O Hf O O O O O Hf O Hf O O Ta O O O Lu O O O O O O Ta Ta Ta Ta O O Lu O Ta O O O O", "tags": "11101110100010000010101010011111000100001110011001001010010111100110010111211111121212222121212112221222111211222212111221212112221111222222112111111111111111111111111111", "positions_angstrom": [[1.934, 1.382, 13.153], [8.131, 1.096, 9.08], [1.777, 5.636, 9.365], [2.651, 1.291, 7.092], [3.22, 0.456, 12.715], [0.36, 8.986, 16.075], [3.868, 9.56, 12.287], [8.625, 1.405, 5.983], [5.398, 6.88, 11.509], [2.862, 2.906, 7.023], [1.826, 6.92, 8.376], [10.411, 3.842, 5.933], [3.39, 9.143, 16.39], [6.499, 3.457, 7.256], [7.624, 4.631, 7.3], [4.256, 3.054, 6.101], [7.015, 5.874, 6.476], [8.949, 10.359, 5.56], [5.468, 9.527, 11.891], [7.37, 8.236, 5.435], [0.518, 1.463, 10.323], [3.783, 0.12, 7.13], [2.065, 4.052, 9.627], [3.461, 9.398, 6.099], [6.394, 8.173, 11.612], [7.291, 8.768, 8.641], [8.755, 1.414, 7.626], [8.749, 7.674, 15.136], [1.842, 5.514, 15.137], [7.464, 3.906, 10.078], [1.599, 4.096, 15.817], [5.647, 5.332, 11.937], [2.096, 7.242, 5.23], [6.136, 8.044, 7.751], [7.091, 1.838, 5.497], [5.274, 6.242, 14.771], [9.135, 4.276, 6.846], [0.604, 6.722, 5.717], [6.324, 7.329, 6.287], [3.176, 3.6, 8.481], [2.086, 5.399, 13.53], [0.869, 1.468, 11.909], [7.284, 2.355, 9.629], [7.843, 4.937, 8.864], [9.776, 2.42, 5.351], [7.25, 8.207, 10.202], [1.572, 8.349, 9.066], [1.421, 3.504, 6.516], [3.222, 7.095, 7.552], [8.588, 3.944, 11.241], [3.409, 7.758, 6.074], [8.639, 8.682, 7.682], [10.052, 7.594, 16.11], [4.869, 7.239, 5.565], [3.068, 9.059, 10.985], [10.0, 7.893, 5.452], [8.78, 8.806, 6.033], [1.532, 0.371, 9.676], [7.026, 10.352, 8.889], [6.04, 4.409, 10.679], [2.895, 4.232, 12.71], [8.382, 5.011, 14.745], [0.849, 2.931, 9.627], [5.224, 0.85, 6.905], [3.758, 9.966, 8.591], [2.576, 4.064, 11.143], [2.608, 2.823, 13.417], [0.204, 5.249, 5.096], [0.657, 6.54, 7.334], [2.493, 9.588, 9.573], [5.748, 2.313, 6.384], [9.473, 0.974, 10.036], [9.78, 1.97, 16.338], [6.344, 2.632, 20.253], [8.034, 2.617, 23.898], [9.208, 0.12, 14.071], [7.722, 6.09, 18.486], [4.942, 4.235, 19.825], [5.261, 7.833, 19.705], [4.822, 2.474, 18.385], [3.177, 1.265, 16.914], [2.784, 6.122, 23.892], [10.479, 7.841, 19.646], [10.476, 2.62, 23.841], [2.868, 0.903, 19.354], [8.036, 6.116, 23.893], [2.778, 9.621, 23.896], [10.43, 7.873, 21.884], [9.181, 7.869, 23.471], [6.89, 2.378, 16.502], [6.594, 9.617, 22.371], [0.632, 2.577, 19.946], [9.182, 0.866, 23.473], [1.196, 6.145, 20.222], [7.707, 4.364, 22.082], [9.172, 9.347, 19.525], [8.513, 1.196, 18.994], [3.928, 0.868, 23.471], [5.18, 0.867, 21.886], [7.709, 0.865, 22.085], [2.587, 2.695, 18.408], [5.181, 7.866, 21.884], [3.928, 7.87, 23.468], [3.93, 4.369, 23.473], [10.353, 0.647, 19.689], [6.302, 9.679, 20.251], [9.558, 7.181, 17.64], [1.344, 6.122, 22.365], [7.628, 9.837, 18.27], [3.652, 4.569, 18.007], [6.594, 6.116, 22.37], [7.708, 7.868, 22.083], [5.18, 4.368, 21.888], [10.432, 0.868, 21.885], [1.102, 9.547, 20.219], [10.477, 6.121, 23.838], [5.048, 5.239, 16.57], [6.95, 5.367, 12.934], [3.338, 3.158, 20.196], [2.458, 7.873, 22.077], [2.459, 0.872, 22.08], [3.977, 9.314, 19.288], [6.593, 2.614, 22.371], [7.31, 2.671, 18.339], [1.342, 9.622, 22.366], [9.17, 6.209, 19.941], [4.861, 0.743, 19.746], [10.472, 9.622, 23.841], [1.345, 2.621, 22.368], [2.783, 2.621, 23.897], [8.854, 4.116, 18.371], [0.701, 0.432, 17.903], [1.693, 7.812, 18.32], [6.408, 6.058, 20.197], [5.219, 9.617, 23.839], [9.181, 4.366, 23.469], [5.225, 2.617, 23.845], [5.227, 6.121, 23.844], [8.03, 9.618, 23.904], [2.459, 4.37, 22.082], [4.417, 6.937, 17.874], [10.362, 4.502, 19.755], [10.431, 4.367, 21.883], [2.43, 9.876, 18.01], [1.266, 0.804, 14.506], [4.445, 4.661, 12.737], [5.017, 1.758, 16.328], [3.067, 6.342, 15.86], [6.069, 8.46, 15.381], [0.443, 6.34, 15.499], [7.205, 10.154, 14.489], [4.634, 3.498, 15.713], [8.324, 10.108, 16.454], [6.888, 7.944, 18.44], [3.781, 6.149, 20.136], [6.994, 6.082, 16.5], [7.366, 2.246, 13.444], [2.632, 6.144, 18.662], [8.34, 3.697, 13.146], [10.203, 0.331, 15.561], [7.248, 6.605, 14.595], [1.299, 4.6, 18.363], [6.28, 4.558, 18.219], [10.011, 3.923, 15.818], [7.223, 8.07, 13.028], [4.256, 7.997, 15.265], [5.353, 0.591, 14.967], [3.714, 8.519, 13.557], [10.006, 3.302, 13.802], [5.963, 0.448, 17.994]]}, "structure_after_r2SCAN": {"cell_angstrom": [10.5, 10.5, 29.0], "elements": "Si Si O O O O Si Si O Si Si Si O O Si O O O O O Si Si Si O Si Si O O Si Si O Si O O O O O Si Si O O O O O O O O O O O Si O Si O O O Si O O O Si O O O O O O O O Si Si O O O O O Hf Hf Hf O O O Hf O O O O O Hf O Hf O Hf O O O O Hf O O Hf O Hf Hf Hf O O Hf Hf O Hf O O O O O Hf O O O O O Hf Hf Hf O Hf O Hf O O O O O O Hf O O O O O Hf O Hf O O Ta O O O Lu O O O O O O Ta Ta Ta Ta O O Lu O Ta O O O O", "tags": "11101110100010000010101010011111000100001110011001001010010111100110010111211111121212222121212112221222111211222212111221212112221111222222112111111111111111111111111111", "positions_angstrom": [[2.115, 1.44, 13.052], [8.149, 1.087, 9.082], [1.774, 5.641, 9.362], [2.651, 1.291, 7.092], [3.4, 0.556, 12.551], [0.587, 9.127, 15.852], [3.961, 9.598, 12.206], [8.625, 1.405, 5.983], [5.458, 6.892, 11.457], [2.862, 2.906, 7.023], [1.826, 6.92, 8.376], [10.411, 3.842, 5.933], [3.645, 9.488, 16.249], [6.499, 3.457, 7.256], [7.624, 4.631, 7.3], [4.256, 3.054, 6.101], [7.015, 5.874, 6.476], [8.949, 10.359, 5.56], [5.547, 9.529, 11.767], [7.37, 8.236, 5.435], [0.554, 1.471, 10.316], [3.783, 0.12, 7.13], [2.094, 4.071, 9.633], [3.461, 9.398, 6.099], [6.462, 8.176, 11.533], [7.291, 8.768, 8.641], [8.755, 1.414, 7.626], [9.021, 7.78, 14.908], [2.08, 5.63, 15.096], [7.489, 3.887, 10.056], [1.855, 4.197, 15.771], [5.747, 5.359, 11.901], [2.096, 7.242, 5.23], [6.136, 8.044, 7.751], [7.091, 1.838, 5.497], [5.498, 6.485, 14.64], [9.135, 4.276, 6.846], [0.604, 6.722, 5.717], [6.324, 7.329, 6.287], [3.176, 3.6, 8.481], [2.264, 5.492, 13.488], [0.972, 1.488, 11.885], [7.288, 2.342, 9.614], [7.843, 4.937, 8.864], [9.776, 2.42, 5.351], [7.337, 8.175, 10.156], [1.568, 8.351, 9.059], [1.421, 3.504, 6.516], [3.222, 7.095, 7.552], [8.649, 3.919, 11.184], [3.409, 7.758, 6.074], [8.639, 8.682, 7.682], [10.286, 7.748, 15.92], [4.869, 7.239, 5.565], [3.086, 9.05, 10.973], [10.0, 7.893, 5.452], [8.78, 8.806, 6.033], [1.536, 0.368, 9.652], [7.026, 10.352, 8.889], [6.075, 4.388, 10.664], [3.03, 4.296, 12.67], [8.53, 5.092, 14.641], [0.879, 2.954, 9.657], [5.224, 0.85, 6.905], [3.758, 9.966, 8.591], [2.698, 4.132, 11.112], [2.742, 2.888, 13.359], [0.204, 5.249, 5.096], [0.657, 6.54, 7.334], [2.495, 9.584, 9.567], [5.748, 2.313, 6.384], [9.497, 0.993, 10.042], [9.976, 2.134, 16.167], [6.641, 2.977, 20.043], [8.345, 2.973, 23.683], [9.478, 0.234, 13.894], [8.009, 6.427, 18.303], [5.213, 4.57, 19.635], [5.54, 8.187, 19.49], [5.069, 2.8, 18.212], [3.402, 1.609, 16.745], [3.095, 6.478, 23.677], [10.755, 8.179, 19.446], [10.787, 2.976, 23.626], [3.104, 1.272, 19.153], [8.347, 6.472, 23.678], [3.088, 9.977, 23.68], [10.741, 8.228, 21.669], [9.492, 8.225, 23.256], [7.142, 2.668, 16.34], [6.905, 9.973, 22.156], [0.908, 2.918, 19.653], [9.492, 1.222, 23.258], [1.505, 6.506, 20.013], [8.018, 4.719, 21.866], [9.441, 9.67, 19.34], [8.773, 1.518, 18.815], [4.239, 1.224, 23.256], [5.491, 1.223, 21.671], [8.02, 1.22, 21.87], [2.854, 3.075, 18.189], [5.492, 8.222, 21.669], [4.239, 8.226, 23.253], [4.241, 4.725, 23.257], [10.621, 0.971, 19.469], [6.583, 10.037, 20.04], [9.802, 7.446, 17.472], [1.655, 6.478, 22.15], [7.868, 10.176, 18.114], [3.961, 4.905, 17.861], [6.905, 6.472, 22.155], [8.019, 8.224, 21.868], [5.491, 4.723, 21.673], [10.742, 1.224, 21.67], [1.388, 9.888, 20.015], [10.788, 6.477, 23.623], [5.344, 5.491, 16.418], [7.095, 5.408, 12.832], [3.606, 3.502, 20.012], [2.769, 8.228, 21.862], [2.77, 1.227, 21.864], [4.236, 9.659, 19.128], [6.904, 2.97, 22.156], [7.622, 3.02, 18.142], [1.652, 9.977, 22.15], [9.458, 6.529, 19.773], [5.102, 1.108, 19.552], [10.783, 9.977, 23.625], [1.656, 2.976, 22.152], [3.094, 2.977, 23.682], [9.175, 4.445, 18.122], [0.892, 0.611, 17.674], [1.953, 8.167, 18.11], [6.692, 6.411, 19.998], [5.53, 9.973, 23.623], [9.492, 4.721, 23.253], [5.536, 2.973, 23.63], [5.538, 6.477, 23.629], [8.34, 9.973, 23.688], [2.77, 4.726, 21.866], [4.729, 7.308, 17.579], [10.668, 4.862, 19.534], [10.742, 4.722, 21.667], [2.696, 10.226, 17.844], [1.529, 0.872, 14.439], [4.582, 4.694, 12.748], [5.248, 2.037, 16.171], [3.253, 6.521, 15.826], [6.276, 8.768, 15.171], [0.659, 6.428, 15.429], [7.431, 10.511, 14.312], [4.889, 3.778, 15.545], [8.536, 10.331, 16.279], [7.174, 8.276, 18.256], [4.084, 6.548, 19.876], [7.262, 6.391, 16.343], [7.6, 2.204, 13.433], [2.913, 6.52, 18.406], [8.468, 3.739, 13.087], [10.424, 0.468, 15.416], [7.486, 6.754, 14.414], [1.598, 5.007, 18.157], [6.579, 4.869, 18.053], [10.228, 4.077, 15.68], [7.389, 8.084, 12.866], [4.504, 8.242, 15.235], [5.532, 0.875, 14.816], [3.828, 8.636, 13.526], [10.184, 3.468, 13.641], [6.168, 0.746, 17.786]]}, "run_times": ["melt and quench of 2 cells with the learned potential PET-MAD, 64 runs (170 atoms): 3,289 to 6,056 s each on 4 vCPUs (AMD EPYC, Intel Xeon).", "r²SCAN relaxation, 127 runs (170 atoms): 133 to 1,243 s each on 16 vCPUs (AMD EPYC, Intel Xeon).", "HSE06 single point, 4 runs (170 atoms): 658 to 1,104 s each on 16 vCPUs (AMD EPYC, Intel Xeon)."]}